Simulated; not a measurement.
{"formula": "La3Mo2O10", "space_group": "P1", "property": "surface energy and band edges", "of": {"face": "(0 1 0)", "terminations": ["O (out of MoO), with half a plane of O at 0.84 Å and Mo at 1.67 Å beneath it as cut", "O, with half a plane of O at 0.75 Å, Mo (out of MoO) at 1.56 Å and O at 1.97 Å beneath it as cut"]}, "method": {"name": "r²SCAN+U (U = 2.7 eV on Mo) on a slab", "program": "dft"}, "notes": ["Those differ slightly, which adds to the error of any difference between the runs, and can by itself fail a check.", "The cut isn't flat, but goes round some atoms.", "The cut breaks 16.7 La–O (2.44 to 2.78 Å) bonds per nm², for the two new faces together.", "The slab's two sides differ, so its energy and stress are their means, and any pair of numbers is in the order of the terminations.", "With a U, the d or f electrons at a face may have several states, and no other was sought.", "The slab is bare and stoichiometric. A learned potential (PET-OMat) chose its cut.", "The remaining notes are on the crystal's structure and ground state.", "The gap in r²SCAN+U may be too narrow, but a U on Mo or W can also open a gap in a crystal that is really a metal.", "r²SCAN+U can choose the wrong magnetic order, or give one to a crystal that really has none.", "A U can give moments to a compound with one d electron that really has none, as it does the metal SrVO₃, and VO₂, whose ions really pair."], "caution": "Some of these results are doubtful; see the notes after them.", "structure": {"cell": {"a": 5.535, "b": 6.473, "c": 7.043, "alpha": 83.47, "beta": 67.57, "gamma": 67.51}, "sites": [["La", "1a", 0, 0, 0], ["La", "1a", 0.241, 0.4242, 0.2129], ["La", "1a", 0.6198, 0.2162, 0.5927], ["Mo", "1a", 0.439, 0.853, 0.3789], ["Mo", "1a", 0.8017, 0.568, 0.8275], ["O", "1a", 0.106, 0.378, 0.8888], ["O", "1a", 0.1173, 0.0573, 0.3198], ["O", "1a", 0.3616, 0.951, 0.6387], ["O", "1a", 0.3872, 0.5741, 0.4346], ["O", "1a", 0.4366, 0.7033, 0.011], ["O", "1a", 0.5784, 0.1289, 0.2955], ["O", "1a", 0.6661, 0.2959, 0.901], ["O", "1a", 0.8083, 0.7141, 0.1943], ["O", "1a", 0.8521, 0.4982, 0.5742], ["O", "1a", 0.8555, 0.8284, 0.7761]], "relaxed_in": "r²SCAN+U (U = 2.7 eV on Mo)", "starting_structure": "a calculated one from the Alexandria database", "slab": {"atoms": 45, "thickness_A": 17.9, "surface_cell": {"a": 5.54, "b": 7.04, "gamma": 112.4}}}, "values": {"mean_surface_energy_J_per_m2": null, "ionisation_energy_eV": null, "electron_affinity_eV": null}, "ground_state": {"method": "r²SCAN+U", "program": "dft", "energy_above_hull_meV_per_atom": 47, "magnetic_order": "ferromagnetic", "kind_of_order_is_decided_in_this_method": false}, "notes_on_the_results": {"notes": ["As cut, the slab has an electric field inside, from a polar cut or from charge that passes between its sides, and it wasn't relaxed. Another termination of this face needn't have one. Such a field tilts a slab's levels, and makes its energy depend on its thickness. So its figures are unreliable, and none is given as a value.", "The remaining notes are on the crystal's structure and ground state.", "Learned potentials relaxed some other structures of this formula and put them higher, and DFT didn't calculate them, so one may still be lower.", "The magnetic order is undecided, since the lowest states are too close to rank with confidence.", "The gap depends on the order: in r²SCAN+U and on the same k-points, another state, with opposed spins and no net moment, has a gap that is 0.07 eV wider."], "on_the_method": {"known_error": "None applies, since it gives no value."}}, "run_times": {"this_property": ["The learned potential PET-OMat, first guess at the structure, which DFT may not use (15 atoms): 10 s on 4 vCPUs (AMD EPYC).", "The learned potential PET-OMat, screening and relaxations of candidate slabs, 5 runs (at most 96 atoms): from 2.6 min (1 face) to 11 min (17 faces) on 16 vCPUs (AMD EPYC), summing to 22 min.", "r²SCAN+U single point, 21 runs (spin-polarised): from 15 s (15 atoms, 64 k-points) to 9.9 min (150 atoms, 12 k-points, cell with vacuum) on 16 vCPUs (AMD EPYC), summing to 57 min.", "r²SCAN+U single point, 3 runs (spin-polarised, cell with vacuum): from 27 min (75 atoms, 72 k-points) to 2.7 h (150 atoms, 40 k-points) on 32 vCPUs, summing to 3.7 h.", "r²SCAN+U single point, 4 runs (spin-polarised, cell with vacuum): from 13 min (45 atoms, 80 k-points) to 69 min (90 atoms, 54 k-points) on 32 vCPUs, summing to 2.1 h.", "r²SCAN+U single point, 3 runs (spin-polarised, cell with vacuum): from 5.0 min (45 atoms, 12 k-points) to 42 min (75 atoms, 12 k-points) on 16 vCPUs (AMD EPYC), summing to 56 min.", "r²SCAN+U relaxation in a fixed cell (60 atoms, 6 k-points, spin-polarised, cell with vacuum, 9 steps): 20 min on 16 vCPUs (AMD EPYC).", "r²SCAN+U relaxation in a fixed cell, 4 runs (spin-polarised): from 40 s (15 atoms, 64 k-points, 9 steps) to 11 min (90 atoms, 6 k-points, cell with vacuum, 12 steps) on 16 vCPUs (AMD EPYC), summing to 19 min.", "r²SCAN+U relaxation in a fixed cell (150 atoms, 6 k-points, spin-polarised, cell with vacuum, 9 steps): 11 min on 32 vCPUs (AMD EPYC).", "r²SCAN+U single point with band energies, 2 runs (bands at 17 k-points, spin-polarised, cell with vacuum): 7.1 min (90 atoms, 15 k-points) and 18 min (150 atoms, 12 k-points) on 16 vCPUs (AMD EPYC).", "r²SCAN+U single point with band energies (15 atoms, 36 k-points, bands at 1 k-point, spin-polarised): 32 s on 4 vCPUs (AMD EPYC).", "HSE06 single point with band energies (15 atoms, 36 k-points, bands at 4 k-points, spin-polarised): 77 s on 16 vCPUs (AMD EPYC).", "PBEsol+U single point, 2 runs (15 atoms, 12 k-points, spin-polarised): 12 to 13 s each on 4 vCPUs (AMD EPYC).", "PBEsol+U search for the lowest filling of the orbitals (15 atoms, 12 k-points, spin-polarised, light settings): 62 s on 4 vCPUs (AMD EPYC).", "HSE06 single point with band energies (15 atoms, 36 k-points, bands at 4 k-points, spin-polarised): 5.5 min on 16 vCPUs (AMD EPYC).", "HSE06 single point, unfinished (60 atoms, 6 k-points, spin-polarised, cell with vacuum): 13 h on 16 vCPUs (AMD EPYC).", "Together these used 448 vCPU-hours.", "These runs were for 6 cuts of its faces together."]}}